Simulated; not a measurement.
{"property": "XPS core-level shifts at a defect", "host": "zinc-blende GaP", "formula": "GaP", "space_group": "F-43m", "defect": "Cd on a site of Ga next to an interstitial H", "symbol": "Cd_Ga–H_i(0)", "charge": 0, "series": ["Core-level shifts of Cd in zinc-blende GaP", "Core-level shifts of the host's atoms around a guest on a site of Ga next to an interstitial H in zinc-blende GaP"], "method": "Every value is calculated by DFT, and not measured, in the plane-wave PAW program VASP 6.6.1. The cell has 216 sites, on a lattice from r²SCAN in our DFT code, with one mean-value k-point, a cutoff of 410 eV, a finer grid for the density than usual and the PAW files Cd, Ga_GW, H and P_GW. The start is the lowest state of this charge in an earlier search of many sites, shapes and spins, in r²SCAN and HSE06. Its relaxation is in the meta-GGA r²SCAN, as a closed shell. That state's bonds, charges and core levels are used to choose at most three atoms, within 5.5 Å of the defect. On that structure, r²SCAN, the screened hybrid HSE06 and the GGA PBEsol give each one's binding energy as the difference of two total energies (ΔSCF), without and with a whole core hole. Its electron leaves the cell, the valence electrons relax, and the atoms and the other core electrons are held. The hole has no spin, and there is no spin–orbit coupling. Such an energy holds a constant of the PAW file, so only its shift is given, from a reference in the same supercell. Our own code aligns each cell with the perfect one by its far atoms' core levels, and takes out the potential of a charged defect's images, as Kumagai and Oba's point charges (Phys. Rev. B 89, 195205) in the crystal's calculated static permittivity. Bader charges are from critic2, with the smooth valence density summed in the whole density's basins, so they can differ from all-electron ones. The warm-ups start from neutral atoms' density, which in a charged cell draws a harmless warning from VASP's mixer (BRMIX).", "definitions": "A positive shift is to a higher binding energy. It's that between two peaks of one sample, with one Fermi level, in the limit of few defects. A defect that moves the Fermi level also moves all the peaks together, which isn't counted. A charged defect's own potential is counted, with no screening by free carriers or by a nearby defect of the other sign. The initial-state part is from the Kohn–Sham core level in the ground state, and the screening part is the rest, which is negative where the electrons screen the hole better than at the reference. The final state is the one that an SCF with a closed shell reached, and there are no satellites, widths or intensities. Few atoms lie beside a dilute defect, so a shift doesn't show that its peak could be seen. A small v is a vacancy.", "lab_check": "This method missed its lab check, whose mark was a mean miss of 25%. On 36 shifts of a host's atom with one or two known bonds changed, r²SCAN's mean miss was 0.63 eV, or 56% of the measured shifts' mean size (59% in HSE06 and 52% in PBEsol). Of the 34 that were measured at 0.3 eV or more, it gave 33 the right sign and 1 almost no shift, but it gave the smaller shift of Si–H in silicon the wrong sign. All are lines of O, C, Si, Ge or As, so no metal's line was checked, and none was measured at a lone defect in a bulk crystal. They are of the same bond at a surface, at an interface or in a film, where its strain, screening and charge differ. Our shift was too large in 13 of the 14 where our defect was charged (mostly O–H), and too small in 15 of the 22 where it was neutral. On 6 shifts between two forms of a guest, mostly in heavily doped or implanted samples, r²SCAN's mean miss was 2.55 eV (89%), with every sign right. Most of that miss is from two shifts in SiO₂ between forms of opposite charge, which it made about 2.5 times too large.", "known_error": "In our tests in r²SCAN, a cell about twice as large moved 35 shifts at 16 charged defects by a mean 0.02 eV (1.5% of their mean size) and at most 0.08, and 12 shifts at 6 neutral ones by a mean 0.04 eV (6%) and at most 0.15, at a deep defect in silicon. A cutoff of 600 eV with harder PAW files for the light elements moved 20 shifts by a mean 0.01 eV (0.7%). Like atoms' core levels in the perfect cells differ by up to 0.04 eV, and mostly by under 0.01, so a shift of under 0.1 eV means little. Searching 61 defects again, with three times the random moves, found a lower state at 7 of their 183 stable charges (4%).", "notes": ["H has no core level.", "With one k-point, atoms that should be alike beside a deep defect in silicon can differ in their places and shifts, and the most shifted of them is the one given. This host has shown the same error.", "In our tests on a few gas molecules, the frozen core of this PAW file for P made P 2p shifts about 8% larger than all-electron ΔSCF's in PySCF."], "lines": [{"line": "Cd 3d", "atom": "Cd1", "which": "the defect's own Cd", "neighbours_in_r²SCAN": "1 H at 1.99 Å and 3 P at 2.44 Å", "Bader_charge_in_r²SCAN_e": 0.57, "against": "the line of Cd_Ga(-1) in the same crystal", "shift_eV": {"r²SCAN": 0.95, "HSE06": 0.96, "PBEsol": 0.87}, "agreement_between_methods": "The three methods agree on the sign. They span 0.09 eV, or 10% of their mean size.", "parts_in_r²SCAN_eV": {"initial_state": 0.89, "screening": 0.06}, "alignment_and_images_included_in_r²SCAN_eV": 0.22, "reference_sites_in_r²SCAN": [{"neighbours": "4 P at 2.49 Å", "Bader_charge_e": 0.57}]}, {"line": "P 2p", "atom": "P3", "which": "a P that is bonded to H, and is on or near a site of its own, 1.4 Å from the nearest part of the defect", "neighbours_in_r²SCAN": "1 H at 1.40 Å and 3 Ga at 2.36 Å", "Bader_charge_in_r²SCAN_e": -0.06, "against": "the line of P in the perfect crystal", "shift_eV": {"r²SCAN": 0.62, "HSE06": 0.63, "PBEsol": 0.51}, "agreement_between_methods": "The three methods agree on the sign. They span 0.12 eV, or 20% of their mean size.", "parts_in_r²SCAN_eV": {"initial_state": 0.41, "screening": 0.21}, "alignment_and_images_included_in_r²SCAN_eV": 0.0, "reference_sites_in_r²SCAN": [{"neighbours": "4 Ga at 2.36 Å", "Bader_charge_e": -0.8}]}, {"line": "P 2p", "atom": "P6", "which": "of the P at and around the defect, the one with the largest negative initial-state shift, which is on or near a site of its own, 2.4 Å from the nearest part of the defect", "neighbours_in_r²SCAN": "3 Ga at 2.33 to 2.34 Å and 1 Cd at 2.44 Å", "Bader_charge_in_r²SCAN_e": -0.81, "against": "the line of P in the perfect crystal", "shift_eV": {"r²SCAN": -0.32, "HSE06": -0.32, "PBEsol": -0.28}, "agreement_between_methods": "The three methods agree on the sign. They span 0.04 eV, or 13% of their mean size.", "parts_in_r²SCAN_eV": {"initial_state": -0.33, "screening": 0.01}, "alignment_and_images_included_in_r²SCAN_eV": 0.0, "reference_sites_in_r²SCAN": [{"neighbours": "4 Ga at 2.36 Å", "Bader_charge_e": -0.8}]}], "structure_in_r²SCAN": {"shape": "One Cd lies 0.65 Å from a 4-fold site of Ga, with 1 H at 1.99 Å and 3 P at 2.44 Å. One H lies between the sites, with 1 P at 1.40 Å. Those two atoms are 1.99 Å apart.", "largest_force_eV_per_Å": 0.03, "triplet_above_the_closed_shell_at_this_structure_and_k_point_eV": 2.13, "nearest_and_most_shifted_atoms": {"columns": "atom, x, y and z (Å from the defect's middle), Bader charge (e), and initial-state shift (eV; Cd 3d, Ga 2p and P 2p) from its own site in the perfect crystal, or for one of the defect's own atoms from its reference. The initial-state shifts of Ga are rough here, with the d shell frozen, which has moved them by up to 0.6 eV, or more than their size", "rows": ["Cd1 0.573 0.578 -0.577 +0.57 +0.89", "H2 -0.573 -0.577 0.577 -0.51 –", "P3 -1.384 -1.385 1.386 -0.06 +0.41", "P4 -1.293 1.689 -1.687 -0.81 -0.32", "P5 1.686 -1.288 -1.686 -0.81 -0.33", "P6 1.685 1.687 1.290 -0.81 -0.33", "Ga7 0.235 -2.601 2.602 +0.80 +0.07", "Ga8 -2.600 0.237 2.599 +0.80 +0.08", "Ga9 -2.602 -2.599 -0.235 +0.80 +0.07", "Ga10 0.170 2.982 -2.980 +0.79 -0.07", "Ga11 2.979 2.982 -0.171 +0.79 -0.07", "Ga12 2.980 0.172 -2.981 +0.79 -0.07", "Ga13 -2.551 0.211 -2.969 +0.80 -0.08", "Ga14 0.210 -2.548 -2.969 +0.80 -0.08", "Ga15 -2.552 2.971 -0.210 +0.80 -0.08", "Ga16 2.967 -2.548 -0.209 +0.80 -0.08", "Ga17 0.210 2.971 2.550 +0.80 -0.08"]}, "references": {"Cd_Ga(-1)": "One Cd lies on a 4-fold site of Ga, with 4 P at 2.49 Å."}, "primitive_cell_Å": ["2.7260 -2.7260 0.0000", "-2.7260 0.0000 -2.7260", "2.7260 2.7260 0.0000"], "supercell_matrix": [[-3, -6, -3], [-3, 0, 3], [-3, 0, -3]], "nearest_image_Å": 16.4}, "run_times": ["r²SCAN relaxation in VASP, with core levels and a triplet's single point, 2 runs (216 to 217 atoms): 1,177 to 1,604 s each on 16 vCPUs (AMD EPYC).", "r²SCAN relaxation of the perfect cell in VASP, with core levels (216 atoms): 505 s on 16 vCPUs (AMD EPYC).", "r²SCAN single point in VASP, and its Bader charges in critic2, 3 runs (216 to 217 atoms): 633 to 823 s each on 16 vCPUs (AMD EPYC).", "r²SCAN single points without a core hole and with each, in VASP, from a semilocal warm-up, 3 runs (216 to 217 atoms): 903 to 1,599 s each on 16 vCPUs (AMD EPYC, Intel Xeon).", "HSE06 single point without a core hole, in VASP, from a semilocal warm-up, 3 runs (216 to 217 atoms): 1,700 to 2,144 s each on 16 vCPUs (AMD EPYC).", "HSE06 single point with a core hole, in VASP, from a semilocal warm-up, 5 runs (216 to 217 atoms): 1,322 to 2,580 s each on 16 vCPUs (AMD EPYC, Intel Xeon).", "PBEsol single points without a core hole and with each, in VASP, from a semilocal warm-up, 3 runs (216 to 217 atoms): 443 to 1,050 s each on 16 vCPUs (AMD EPYC, Intel Xeon).", "PBEsol single point without a core hole, in VASP, from a semilocal warm-up (216 atoms): 176 s on 16 vCPUs (Intel Xeon)."]}